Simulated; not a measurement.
{"formula": "Eu3O(OH)4", "space_group": "P-3m1", "property": "orbital make-up of the electronic states", "method": {"name": "r²SCAN+rVV10, with Löwdin's projections of the states", "program": "our DFT code", "known_error": "In our tests on 61 crystals, our DFT code and VASP agreed within 0.05 eV on a centre and 1 point on a share nine times in ten, but another choice of orbitals often changes a share by 10 to 60% of itself, and typically moves a centre by 0.1 eV, or by 0.3 for an early metal's d and 0.7 for a metal's p."}, "notes": ["Our DFT code projects the states on free atoms' orbitals, made orthogonal by Löwdin's method, and our own script averages over energy, so counts and shares are approximate.", "A shell's centre is the mean energy of the middle 80% of its filled states, over all its element's atoms, and its marks are the means around their 10% and 90% points. Its count includes its share of the bonds, so a formally empty shell has one too.", "What a shell has below the lowest energy that is counted, as in the 2s bands of N, O and F, is left out, so its count can be short.", "Energies are from the Fermi level, and states are counted down to −12 eV. A shell may have gaps between its marks, so its centre is a mean and needn't be a level. Weight in a distant band can pull a mark far out, and the centre too.", "Densities of states are of both spins, and are converged to about 5%, except beside narrow peaks and in dips. Those at the Fermi level are averaged over about 0.1 eV, so beside a steep edge they take in its tail.", "The rest of the states lies in shells that aren't named, such as most elements' outer s, or in no orbital, as between the atoms. Most metals' empty p shells aren't projected on, so their neighbours' counts and shares take in part of that weight.", "The d shell of Eu is wide enough to take in part of the neighbours' states, so its weight in the filled states and at the Fermi level can be too high.", "These states are calculated without spin–orbit coupling, which would split Eu 4f.", "The remaining notes are on the crystal's structure and ground state.", "r²SCAN can make the volume of a compound of divalent Eu 5% too small.", "Going by its formulas, the lowest mixture of competing phases holds more trivalent Eu than the crystal does. r²SCAN binds that ion too weakly, and so puts the crystal too low against that mixture, by up to about 130 meV per atom."], "caution": "Some of these results are doubtful; see the notes after them.", "values": {"filled_shells": {"Eu 5d": {"electrons_per_atom": 0.9, "centre_eV": -5.64, "lower_mark_eV": -9.1, "upper_mark_eV": -1.5}, "Eu 4f": {"electrons_per_atom": 6.9, "centre_eV": -0.32, "lower_mark_eV": -0.5, "upper_mark_eV": -0.2}, "O 2p": {"electrons_per_atom": 4.9, "centre_eV": -6.16, "lower_mark_eV": -9.4, "upper_mark_eV": -4.7}, "H 1s": {"electrons_per_atom": 0.3, "centre_eV": -9.4, "lower_mark_eV": -9.9, "upper_mark_eV": -8.8}}, "states_at_the_fermi_level_per_eV_per_atom": 0.2, "mean_states_per_eV_per_atom_in_ranges_from_the_fermi_level": {"−1.5 to 0 eV": 1.17, "−0.3 to 0 eV": 2.55, "0 to 0.3 eV": 0.074, "0 to 1.5 eV": 0.16}, "shares_at_the_fermi_level_percent": {"Eu 4f": 92, "O 2p": 3, "Eu 5d": 3, "the rest": 2}, "states_at_the_fermi_level_per_eV_per_atom_of_its_element": {"Eu 5d": 0.02, "Eu 4f": 0.73, "O 2p": 0.014, "H 1s": 0.002}}, "structure": {"cell": {"a": 3.706, "c": 13.046}, "sites": [["Eu", "1a", 0, 0, 0], ["Eu", "2d", "1/3", "2/3", 0.3923], ["O", "1b", 0, 0, 0.5], ["O", "2d", "1/3", "2/3", 0.0945], ["O", "2d", "1/3", "2/3", 0.7054], ["H", "2d", "1/3", "2/3", 0.1684], ["H", "2d", "1/3", "2/3", 0.7794]], "relaxed_in": "r²SCAN+rVV10", "starting_structure": "a calculated one, made by putting other elements into a structure from the Materials Project or the Crystallography Open Database and relaxing it with the learned potential PET-OMat"}, "ground_state": {"method": "r²SCAN+rVV10", "program": "our DFT code", "energy_above_hull_meV_per_atom": 78, "magnetic_order": "ferromagnetic", "kind_of_order_is_decided_in_this_method": false}, "notes_on_the_results": {"notes": ["Averaged over about 0.1 eV, the curve that gives the ranges' means has 0.421 at its own Fermi level, so the figures at the Fermi level depend much on how the states are smeared and sampled.", "Within 1.5 eV of the Fermi level the density of states, per eV and atom and averaged over about 0.1 eV, is highest (4.98) at −0.30 eV. It stays above half of that from −0.47 to −0.18 eV. Unaveraged, it is under 0.002, as in a gap or a very light band, from about −4.51 to −0.76 eV.", "The remaining notes are on the crystal's structure and ground state.", "The crystal's relaxation moved far from the starting structure.", "The magnetic order is undecided, since the lowest states are too close to rank with confidence.", "r²SCAN puts europium's filled 4f states too high, which often closes a gap, and then makes its magnetic order unreliable. In that functional the crystal's electrons nearly fill whole bands, so the real one may well be a semiconductor.", "r²SCAN+rVV10 can choose the wrong magnetic order in a metal."]}, "run_times": {"this_property": ["Our DFT code, r²SCAN+rVV10 single point with density of states (12 atoms, 363 k-points, 2,000-point k-mesh for the density of states, spin-polarised): 40 s on 16 vCPUs (Intel Xeon)."]}}